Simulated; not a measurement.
{"formula": "NaAlB14", "space_group": "Imma", "property": "electric field gradients and quadrupole couplings", "method": {"name": "r²SCAN", "program": "dft", "known_error": "In our tests on 74 crystals, 83 quadrupole couplings of various elements lay typically 10% from the measured ones, and within 25% four times in five, though small ones can be far off."}, "notes": ["The gradients are for atoms at rest. Vzz is the tensor's principal value of largest size. A coupling is the size of eQVzz/h, for the isotope's tabulated quadrupole moment Q (Stone, IAEA, INDC(NDS)-0833, 2021). A site's number counts its element's sites in the structure's order.", "The remaining notes are on the crystal's structure and ground state.", "The gap in r²SCAN is typically 20 to 30% too narrow, by our tests."], "caution": "Some of these results are doubtful; see the notes after them.", "values": {"sites": {"Na": {"Vzz_1e21_V_per_m2": 1.09, "asymmetry": 0.28, "isotope": "23Na", "quadrupole_coupling_size_MHz": 2.75, "highest_NQR_line_MHz": 1.39}, "Al": {"Vzz_1e21_V_per_m2": 4.93, "asymmetry": 0.91, "Vzz_axis": "at 89° to its shortest bond (to B)", "isotope": "27Al", "quadrupole_coupling_size_MHz": 17.5, "highest_NQR_line_MHz": 4.69}, "B1": {"Vzz_1e21_V_per_m2": -0.44, "asymmetry": 0.9, "isotope": "11B", "quadrupole_coupling_size_MHz": 0.437, "highest_NQR_line_MHz": 0.246}, "B2": {"Vzz_1e21_V_per_m2": 0.98, "asymmetry": 0.85, "isotope": "11B", "quadrupole_coupling_size_MHz": 0.966, "highest_NQR_line_MHz": 0.538}, "B3": {"Vzz_1e21_V_per_m2": -1.21, "asymmetry": 0.06, "isotope": "11B", "quadrupole_coupling_size_MHz": 1.19, "highest_NQR_line_MHz": 0.594}, "B4": {"Vzz_1e21_V_per_m2": -1.02, "asymmetry": 0.24, "isotope": "11B", "quadrupole_coupling_size_MHz": 1.0, "highest_NQR_line_MHz": 0.505}, "B5": {"Vzz_1e21_V_per_m2": -0.77, "asymmetry": 0.55, "isotope": "11B", "quadrupole_coupling_size_MHz": 0.756, "highest_NQR_line_MHz": 0.397}}}, "structure": {"cell": {"a": 5.834, "b": 10.424, "c": 8.21}, "sites": [["Na", "4e", 0, 0.25, 0.6524], ["Al", "4c", 0.25, 0.25, 0.25], ["B", "8h", 0, 0.0857, 0.1673], ["B", "8h", 0, 0.1477, 0.3754], ["B", "8h", 0, 0.166, 0.9674], ["B", "16j", 0.1601, 0.06, 0.837], ["B", "16j", 0.2496, 0.0793, 0.0441]], "relaxed_in": "r²SCAN", "starting_structure": "a calculated one from the Materials Project"}, "ground_state": {"method": "r²SCAN", "program": "dft", "energy_above_hull_meV_per_atom": 0, "magnetic_order": "none"}, "notes_on_the_results": {"notes": ["By Löwdin's projections, Al's p orbital along the axis of Vzz holds 0.36 electrons, and the two across it 0.49 each on average. These counts move charge from anions to cations, so they compare only between sites with like neighbours, and to about 0.03 electron. In our tests an imbalance of under 0.2 electron followed the gradient poorly.", "Where the asymmetry is near 1, Vzz's sign and axis say little."]}, "run_times": {"this_property": ["r²SCAN single point with electric field gradients (32 atoms, 192 k-points): 8 s on 16 vCPUs (AMD EPYC).", "r²SCAN single point (32 atoms, 192 k-points): 12 s on 16 vCPUs (Intel Xeon).", "Together these used 5.3 vCPU-minutes."]}}